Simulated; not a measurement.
{"formula": "Sr2Pd4Ga3Ge", "space_group": "P-4m2", "property": "orbital make-up of the electronic states", "method": {"name": "r²SCAN, with Löwdin's projections of the states", "program": "our DFT code", "known_error": "In our tests on 61 crystals, our DFT code and VASP agreed within 0.05 eV on a centre and 1 point on a share nine times in ten, but another choice of orbitals often changes a share by 10 to 60% of itself, and typically moves a centre by 0.1 eV, or by 0.3 for an early metal's d and 0.7 for a metal's p."}, "notes": ["Our DFT code projects the states on free atoms' orbitals, made orthogonal by Löwdin's method, and our own script averages over energy, so counts and shares are approximate.", "A shell's centre is the mean energy of the middle 80% of its filled states, over all its element's atoms, and its marks are the means around their 10% and 90% points. Its count includes its share of the bonds, so a formally empty shell has one too.", "Energies are from the Fermi level, and states are counted down to −12 eV, or −17 for Ga 4s, Ga 4p, Ge 4s and Ge 4p. A shell may have gaps between its marks, so its centre is a mean and needn't be a level. Weight in a distant band can pull a mark far out, and the centre too.", "Densities of states are of both spins, and are converged to about 5%, except beside narrow peaks and in dips. Those at the Fermi level are averaged over about 0.1 eV, so beside a steep edge they take in its tail.", "The rest of the states lies in shells that aren't named, such as most elements' outer s, or in no orbital, as between the atoms. Most metals' empty p shells aren't projected on, so their neighbours' counts and shares take in part of that weight.", "The empty d shell of Sr is projected on for the shares, and not for the counts.", "The d shell of Sr is wide enough to take in part of the neighbours' states, so its weight at the Fermi level can be too high."], "values": {"filled_shells": {"Pd 4d": {"electrons_per_atom": 9.3, "centre_eV": -3.39, "lower_mark_eV": -4.7, "upper_mark_eV": -2.2}, "Ga 4s": {"electrons_per_atom": 1.4, "centre_eV": -6.44, "lower_mark_eV": -8.0, "upper_mark_eV": -1.5}, "Ga 4p": {"electrons_per_atom": 2.2, "centre_eV": -2.69, "lower_mark_eV": -5.3, "upper_mark_eV": -0.3}, "Ge 4s": {"electrons_per_atom": 1.5, "centre_eV": -8.54, "lower_mark_eV": -10.0, "upper_mark_eV": -2.5}, "Ge 4p": {"electrons_per_atom": 2.9, "centre_eV": -2.88, "lower_mark_eV": -5.8, "upper_mark_eV": -0.4}}, "states_at_the_fermi_level_per_eV_per_atom": 0.45, "mean_states_per_eV_per_atom_in_ranges_from_the_fermi_level": {"−1.5 to 0 eV": 0.42, "−0.3 to 0 eV": 0.49, "0 to 0.3 eV": 0.41, "0 to 1.5 eV": 0.43}, "shares_at_the_fermi_level_percent": {"Ga 4p": 33, "Pd 4d": 22, "Sr 4d": 18, "Ge 4p": 13, "Ga 4s": 5, "Ge 4s": 1, "the rest": 8}, "states_at_the_fermi_level_per_eV_per_atom_of_its_element": {"Sr 4d": 0.41, "Pd 4d": 0.25, "Ga 4s": 0.079, "Ga 4p": 0.5, "Ge 4s": 0.039, "Ge 4p": 0.6}}, "structure": {"cell": {"a": 4.464, "c": 9.989}, "sites": [["Sr", "2g", 0, 0.5, 0.2485], ["Pd", "1a", 0, 0, 0], ["Pd", "1b", 0.5, 0.5, 0], ["Pd", "2g", 0, 0.5, 0.6256], ["Ga", "1c", 0.5, 0.5, 0.5], ["Ga", "2g", 0, 0.5, 0.8802], ["Ge", "1d", 0, 0, 0.5]], "relaxed_in": "r²SCAN", "starting_structure": "a calculated one from the Alexandria database"}, "ground_state": {"method": "r²SCAN", "program": "our DFT code", "energy_above_hull_meV_per_atom": 44, "magnetic_order": "none"}, "notes_on_the_results": {"notes": ["Within 1.5 eV of the Fermi level the density of states, per eV and atom and averaged over about 0.1 eV, is highest (0.51) at −0.45 eV. Within 1.5 eV of the Fermi level it is lowest (0.24) at −1.10 eV."]}, "run_times": {"this_property": ["Our DFT code, r²SCAN single point with density of states, 2 runs (10 atoms, 256 k-points, 1,575-point k-mesh for the density of states): 35 to 37 s each on 16 vCPUs (AMD EPYC).", "Of these, the runs added for the analysis of the shells (methods run: r²SCAN) used 9.9 vCPU-minutes.", "Of these, the runs added for the analysis of the Fermi level (methods run: r²SCAN) used 9.3 vCPU-minutes.", "A calculation may also rest on runs that weren't added for it."]}}